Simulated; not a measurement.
{"material": "amorphous Hf₅₇Ti₂₃La₂₀ oxide", "nominal_atomic_percent": {"Hf": 19.66, "La": 6.9, "O": 65.52, "Ti": 7.93}, "how_its_cells_were_made": "The learned potential PET-MAD-S 1.6 cooled 6 melts of about 101 atoms (starting temperature 4000 to 4300 K) at 88 to 95 K/ps, with its pressure corrected to DFT's, to 45% of their starting temperature, and then to 300 K in a few ps. VASP, in r²SCAN+rVV10 without spin, then relaxed each glass's atoms and volume at 0 K. Springs kept the hot anions from pairing. So fast a quench leaves more disorder than a real glass has, and the composition may really crystallise or unmix.", "cell": "Number 4 of 6. One cell's values scatter about the glass's.", "atoms_in_the_cell": {"Hf": 20, "La": 8, "O": 68, "Ti": 8}, "structure": {"method": "A learned potential's quench, last relaxed in r²SCAN+rVV10 by our DFT code.", "cubic_cell_side_angstrom": 10.996, "positions_angstrom": {"Hf": [[5.12, 2.57, 1.05], [9.25, 8.4, 1.26], [7.9, 9.24, 6.76], [2.01, 1.54, 8.46], [4.69, 0.41, 6.18], [8.5, 5.95, 9.85], [10.66, 3.24, 10.62], [10.36, 10.86, 3.86], [3.85, 7.28, 3.58], [2.59, 5.81, 6.44], [5.47, 5.85, 0.92], [2.97, 4.81, 10.08], [5.66, 6.13, 7.68], [6.89, 8.82, 9.86], [7.15, 6.76, 4.02], [4.88, 3.04, 8.2], [9.13, 0.14, 10.29], [3.49, 9.01, 8.36], [4.07, 0.21, 10.62], [1.59, 2.16, 5.4]], "La": [[6.51, 9.96, 2.92], [8.06, 1.67, 6.99], [0.23, 7.77, 8.94], [8.29, 2.56, 2.87], [1.91, 4.44, 2.5], [10.65, 7.5, 4.93], [3.27, 0.45, 2.9], [5.11, 3.77, 4.68]], "O": [[5.5, 1.83, 10.12], [4.32, 4.61, 6.85], [7.69, 7.78, 2.35], [10.38, 3.59, 1.77], [8.03, 8.4, 5.01], [10.49, 10.58, 8.8], [2.81, 2.72, 3.88], [2.77, 9.94, 0.93], [2.03, 5.4, 8.48], [3.15, 9.21, 3.71], [8.16, 5.09, 2.83], [10.14, 8.95, 2.93], [9.75, 6.51, 0.72], [4.04, 9.45, 6.4], [10.62, 9.66, 0.23], [0.53, 9.75, 5.16], [9.89, 8.59, 7.12], [6.39, 5.7, 5.79], [2.31, 8.3, 9.9], [3.27, 1.75, 0.91], [3.32, 5.43, 4.43], [0.81, 0.14, 2.39], [10.91, 1.76, 4.37], [3.89, 7.14, 7.57], [1.42, 4.01, 6.2], [10.38, 5.5, 9.14], [5.52, 5.79, 2.96], [0.5, 6.28, 6.81], [6.61, 10.72, 6.51], [5.26, 0.26, 1.31], [2.02, 0.34, 10.06], [7.71, 3.37, 5.21], [3.99, 4.34, 1.08], [5.57, 8.03, 4.27], [1.64, 9.3, 7.45], [1.3, 4.37, 0.15], [0.74, 1.04, 6.96], [8.99, 1.93, 9.31], [3.91, 6.51, 10.76], [7.91, 1.54, 0.54], [5.0, 4.88, 9.18], [8.51, 0.3, 3.3], [2.27, 7.49, 5.25], [5.18, 0.36, 4.28], [8.87, 5.97, 5.14], [7.7, 5.67, 8.03], [5.96, 2.64, 2.82], [7.9, 9.75, 0.48], [3.22, 2.91, 9.4], [3.24, 2.08, 6.92], [2.45, 6.98, 1.99], [2.66, 0.32, 5.24], [5.69, 2.17, 6.52], [6.74, 6.82, 10.6], [6.46, 4.05, 0.4], [3.88, 0.14, 8.44], [8.83, 4.11, 10.68], [8.91, 7.93, 9.81], [4.89, 9.32, 10.02], [0.06, 5.8, 3.25], [4.81, 7.96, 1.64], [0.61, 3.03, 8.82], [6.56, 8.09, 7.94], [6.92, 3.18, 8.48], [9.34, 10.84, 6.06], [7.83, 10.33, 8.88], [9.62, 3.89, 7.02], [10.8, 1.3, 0.13]], "Ti": [[2.46, 9.4, 5.41], [0.98, 10.83, 0.6], [7.47, 2.78, 10.23], [10.87, 10.32, 7.07], [9.78, 5.28, 2.11], [8.18, 4.82, 6.25], [3.21, 8.03, 0.69], [0.19, 4.59, 7.67]]}}, "density": {"method": "The volume that VASP's r²SCAN+rVV10 gave after the learned potential's quench.", "known_error": "It was 4% from the measured density (root mean square) in 45 oxide glasses and dense films.", "g_per_cm3": 7.68}, "thermal_conductivity": {"method": "Calculated by the harmonic theory of Allen and Feldman, in r²SCAN+rVV10 without spin, by our plane-wave PAW DFT code. That relaxed the cell's atoms again at its volume, to 0.003 eV/Å, and found its force constants by perturbation theory, at 500 eV and Γ. They were interpolated to 4×4×4 wavevectors, with the long-ranged forces of the Born charges. A mode's diffusivity sums its couplings to the others by the heat flux, and we gave that sum's delta function a Gaussian's standard deviation of 1.1 meV, which is four spacings of the lower half of the modes. The modes have Bose–Einstein statistics, and the structure is frozen at every temperature. Anharmonicity, the long free paths of sound waves, any electrons' heat and a film's interfaces are left out.", "known_error": "It usually reads low, and it failed its check on films. For about 55 bulk oxide glasses at room temperature, it gave a median 0.8 of the measured value, and 0.65 to 1.1 for eight in ten. About a quarter of those were measured as diffusivities, which we multiplied by our own heat capacities. For 19 oxide and nitride films the median was 0.8 too, but that range was 0.5 to 1.6, and it predicted the changes between one laboratory's films no better than assuming none. In–Zn and In–Ga–Zn oxides read 0.45 to 0.75, and no oxide of Hf or Zr could be checked. Other temperatures are nearly unchecked, and the cold values can be much lower still, as Si₃N₄'s was at 100 K.", "at_300_k_w_per_m_k": 0.794, "along_x_y_and_z_at_300_k_w_per_m_k": [0.793, 0.809, 0.781], "by_temperature_w_per_m_k": {"100 K": 0.381, "150 K": 0.535, "200 K": 0.652, "250 K": 0.735, "300 K": 0.794, "400 K": 0.867, "500 K": 0.908, "600 K": 0.932}}, "dielectric_response": {"method": "Perturbation theory in r²SCAN+rVV10 by our DFT code, on a shifted 2×2×2 mesh, with the ions' part from the harmonic modes at Γ. One soft mode can dominate that part in a cell.", "known_error": "These weren't themselves checked against measurements. In 356 oxide cells both constants were a median 2% above those of a method in VASP, whose static constant erred by about 25% against measured oxides. That one was 1.6 to 1.8 times too high for five of nine films with much La or Zr, and only 0.4 to 0.6 of the four highest measured constants, those of Nb₂O₅, SrTa₂O₆, LaLuO₃ and a bismuth borate.", "electronic_dielectric_constant": 4.57, "static_dielectric_constant": 23.0, "mean_born_charges_e": {"Hf": 5.05, "La": 4.35, "O": -2.56, "Ti": 4.74}}, "run_times": ["r²SCAN+rVV10 relaxation, perturbation theory with a field and Allen–Feldman sums in our DFT code (104 atoms): 921 s on 16 vCPUs (AMD EPYC)."]}